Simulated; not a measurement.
{"defect": "a vacancy of As", "place": "7.6 Å into the GaAs from interface 1, the upper cation-terminated (001) face of GaAs under Al₂O₃", "stack": "Al₂O₃ on Ga-terminated GaAs(001)", "series": ["the As vacancy in a stack of Al₂O₃ on Ga-terminated GaAs(001), by its depth at interface 1, the upper cation-terminated (001) face of GaAs under Al₂O₃"], "model": "The clean cell has 257 atoms and is 11.3 × 11.3 Å in the plane. It repeats 18 Å of GaAs and 13 Å of amorphous Al₂O₃, with no vacuum. The cell is a periodic stack of 18 Å of GaAs(001), at its own r²SCAN lattice in the plane, and 13 Å of amorphous Al₂O₃, of about 3.2 g/cm³. The channel's two faces have 31 Ga–O and 2 Ga–H bonds. The film has just enough oxygen to close every shell. The learned potentials NEP89 and PET-MAD melted the film and cooled it over about 140 ps, with restraints that kept the faces' chosen bonds, the layers and a small dipole, and kept it from crystallising. It was chosen from several such quenches for a clean gap and a weak field in the channel, in r²SCAN. r²SCAN made and undid 24 defects in it, to let it settle, and relaxed its atoms and its period. A real interface has many local structures, and this is only one model.", "method": "Plane-wave PAW DFT in our DFT code, with waves that fade out about a cutoff of 510 eV and end at 561, the one k-point (¼, ¼, ¼) and 0.01 eV of Gaussian smearing. The meta-GGA r²SCAN and the screened hybrid HSE06 each relaxed all the atoms, at a fixed lattice. The learned potential PET-MAD, which knows no charge, relaxed 70 starts near this site and proposed 32 forms. Rough neutral single points, and then the relaxed states' orbitals, suggested which charges could be stable with the Fermi level between about -0.2 and 1.5 eV on HSE06's scale below. No charge past ±4 was tried, nor past ±2 in a cell that differs from the clean one only by an O atom or an added H. r²SCAN relaxed the likeliest forms, and some that were built by rule, with the charge +3, +2, +1, 0, −1, −2, −3 or −4. In each charge that it held, it also relaxed any new form among the lowest two that another learned potential found from those forms and 32 or more distortions. That search had two rounds, whose starts and forms are counted together, repeats included. The second had more and other distortions, and handed up to twice as many forms to r²SCAN. HSE06 relaxed the lowest of them and further starts, with the charge +3, +2, +1, 0, −1, −2 or −3. Each charge's lowest state was then solved again, in every functional, with a free spin and a search for lower electronic states. A charge counts only if it stays at the defect. Its periodic images are removed by this study's own solution of Komsa and Pasquarello's model, with a Gaussian charge and a fitted dipole between layers of calculated permittivity, lined up at the far atoms. As a check, HSE06 relaxed each state again in a cell of twice the area, without that search. A layer's band edges are calculated apart, in the same functional on a k-mesh, and lined up by the potential at its inner atoms. They are the bulk material's, and lack a thin layer's confinement, though a monolayer's are those of the lone sheet. A crystal's have r²SCAN's shift from spin–orbit coupling, which nothing else has, and a glass's lie in the tails of its bands. No energy has vibrations or temperature.", "known_errors": "Against 10 measured levels of dangling bonds at Si and SiC under SiO₂, HSE06 was 0.58 eV off on average (28% of the gap). That failed our check, as it did no better between like cases than predicting no change. On Si its +1/0 levels were on average 0.31 eV too low (28%), and its 0/−1 levels 0.13 eV too high (12%). On SiC those of a C adatom over a second-layer C, which may not be the measured centre, were 2.01 eV too high (62%). Against 46 measured levels of main-group defects in bulk crystals, placed in the middle of such stacks' channels, HSE06 gave a value for 43, and was 0.13 eV off on average (7% of the gap). That missed our marks, but beat predicting no change between like cases. Against 24 measured levels of transition metals placed likewise, HSE06 was 0.18 eV off on average (13% of the gap). That passed our check. Against 9 measured levels in insulators, which are less surely assigned, HSE06 gave a value for 7, and was 0.54 eV off on average (8% of the insulator's calculated gap), mostly too low. That missed our marks, but beat predicting no change between like cases. Against 36 measured valence offsets at insulators, HSE06 was 0.73 eV off on average (36% of their size), mostly too low. That missed our marks, but beat predicting no change between like cases. HSE06's isotropic hyperfine couplings were a median of 22% from 9 measured ones. That missed our marks, but beat predicting no change between like cases. This stack's HSE06 barrier for holes from GaAs into amorphous Al₂O₃, as a mean over its interfaces, is 0.04 eV (1%) under the median of 3 laboratories' measurements, which span 0.7 eV. This stack's HSE06 barrier for electrons from the valence edge of GaAs into amorphous Al₂O₃, as a mean over its interfaces, is 0.83 eV (24%) under the median of 2 laboratories' measurements. A 4×4 k-mesh moved r²SCAN's formation energies of seven defects by up to 0.03 eV (about 1%) in a stack on Si that is 12 Å wide, and a Si vacancy's by 0.18 eV (about 5%) in one of 11 Å. The search for forms had one round unless the method says two, and it can miss a lower one, above all in a glass. After one round, a harder search put some charge over 0.1 eV lower in r²SCAN in 18 of 70 random defects, by 0.55 eV on average (19% of those formation energies) and up to 1.3. After two, a third round did so in 8 of 50 others, by 0.47 eV on average (23% of those formation energies) and up to 1.0. A state with fewer than two unpaired electrons had our DFT code's light search for lower electronic states, and its standard one lowered none of 180 such states. In 139 defects, VASP's r²SCAN levels on the same structures differed by 0.02 eV on average (0.8% of the first layer's HSE06 gap).", "notes": ["In HSE06's charge −2 and −3 a neighbouring Ga has moved into the vacant site and left its own, which makes another defect. So a level between such a charge and another joins two different defects.", "In charge −2 the atoms ended in different forms in HSE06 and r²SCAN, so part of their difference is one of structure.", "A cell of twice the area moves HSE06's energy of charge −2 by +0.21 eV and −3 by +0.36 eV, so the values aren't converged to better than that.", "At a level outside the gap of GaAs, one of the two charges would in time give its carrier to those bands. It stays at the defect here, since this thin cell's gap is wider or its own atoms hold it."], "conventions": "Edges, levels and orbitals count from each functional's own valence edge of GaAs, where that layer comes nearest to the defect. A formation energy has the Fermi level there, and exchanges atoms with grey As. A solid element has its r²SCAN structure, with rVV10 for As, a dense k-mesh, and no spin unless it's Cr, Mn, Fe, Co or Ni. Atoms keep their numbers in the clean stack. The near atoms' places count from the defect's centre, with z across the layers. Each is at its periodic image nearest that, so a bond may cross the cell's edge. An IAO charge is an atom's charge in our DFT code's intrinsic atomic orbitals. A distortion includes any shift of whole layers against each other, which so small a cell can exaggerate.", "the_site_in_the_clean_stack_in_HSE06": {"atoms": [{"atom": "As63", "bonds_angstrom": ["Ga 2.442", "Ga 2.443", "Ga 2.449", "Ga 2.451"], "bond_angles_degrees": [108.7, 108.8, 109.0, 110.1, 110.1, 110.2], "iao_charge": -0.08}], "distances_between_its_neighbours_angstrom": [3.98, 3.98, 3.99, 4.0, 4.01, 4.01]}, "band_edges_eV": {"HSE06": {"GaAs": {"valence": 0.0, "conduction": 1.25}, "amorphous Al₂O₃": {"valence": -2.73, "conduction": 2.71}}, "HISS": {"GaAs": {"valence": 0.0, "conduction": 1.62}, "amorphous Al₂O₃": {"valence": -3.23, "conduction": 3.28}}, "TASK": {"GaAs": {"valence": 0.0, "conduction": 1.56}, "amorphous Al₂O₃": {"valence": -2.31, "conduction": 3.81}}, "r²SCAN": {"GaAs": {"valence": 0.0, "conduction": 0.85}, "amorphous Al₂O₃": {"valence": -2.11, "conduction": 2.26}}, "G₀W₀ from HSE06, in the bulk crystal, on HSE06's scale, with no like correction to the defect's levels": {"known_error": "G₀W₀'s edges aren't shown to be better than the hybrids'. It has no vertex terms or vibrations, its gap of Si is 1.41 eV, or 26% over the 1.12 measured at room temperature, and a start from r²SCAN made seven crystals' gaps 6 to 15% narrower.", "GaAs": {"valence": -0.58, "conduction": 0.91}}}, "lowest held charges as the Fermi level rises through the gap of GaAs": {"HSE06": ["+1", "−1", "−3"], "HISS": ["+3", "+1", "−1", "−3"], "TASK": ["+1", "−1", "−3"], "r²SCAN": ["+1", "−1", "−3"]}, "charge_transition_levels": [{"charges": "+3/+2", "eV": {"HSE06": 0.03, "HISS": 0.21, "TASK": -0.22, "r²SCAN": -0.22}, "against GaAs": {"in the gap": ["HSE06", "HISS"], "under the valence edge": ["TASK", "r²SCAN"]}, "in_HSE06": {"both_charges_can_be_the_lowest": false, "mass_weighted_distortion_angstrom_root_u": 5.4, "from the edges of GaAs, eV": {"over_valence": 0.03, "under_conduction": 1.22}, "from the edges of amorphous Al₂O₃, eV": {"over_valence": 2.76, "under_conduction": 2.68}, "at the fixed atoms of charge +3": {"vertical_level_eV": 0.43, "relaxation_energy_eV": 0.4}, "at the fixed atoms of charge +2": {"vertical_level_eV": -0.51, "relaxation_energy_eV": 0.54}, "eV in a cell of twice the area": 0.07}}, {"charges": "+3/+1", "eV": {"HSE06": -0.15, "HISS": 0.08, "TASK": -0.43, "r²SCAN": -0.36}, "against GaAs": {"under the valence edge": ["HSE06", "TASK", "r²SCAN"], "in the gap": ["HISS"]}, "in_HSE06": {"both_charges_can_be_the_lowest": true, "mass_weighted_distortion_angstrom_root_u": 14.1, "from the edges of GaAs, eV": {"over_valence": -0.15, "under_conduction": 1.4}, "from the edges of amorphous Al₂O₃, eV": {"over_valence": 2.58, "under_conduction": 2.86}, "eV in a cell of twice the area": -0.11}}, {"charges": "+2/+1", "eV": {"HSE06": -0.33, "HISS": -0.04, "TASK": -0.65, "r²SCAN": -0.5}, "against GaAs": {"under the valence edge": ["HSE06", "HISS", "TASK", "r²SCAN"]}, "in_HSE06": {"both_charges_can_be_the_lowest": false, "mass_weighted_distortion_angstrom_root_u": 10.3, "from the edges of GaAs, eV": {"over_valence": -0.33, "under_conduction": 1.58}, "from the edges of amorphous Al₂O₃, eV": {"over_valence": 2.4, "under_conduction": 3.04}, "at the fixed atoms of charge +2": {"vertical_level_eV": 0.38, "relaxation_energy_eV": 0.7}, "eV in a cell of twice the area": -0.3}}, {"charges": "+1/0", "eV": {"HSE06": 0.74, "HISS": 0.99, "TASK": 0.6, "r²SCAN": 0.46}, "against GaAs": {"in the gap": ["HSE06", "HISS", "TASK", "r²SCAN"]}, "in_HSE06": {"both_charges_can_be_the_lowest": false, "from the edges of GaAs, eV": {"over_valence": 0.74, "under_conduction": 0.51}, "from the edges of amorphous Al₂O₃, eV": {"over_valence": 3.47, "under_conduction": 1.97}, "at the fixed atoms of charge +1": {"vertical_level_eV": 1.19, "relaxation_energy_eV": 0.45}, "at the fixed atoms of charge 0": {"vertical_level_eV": 0.32, "relaxation_energy_eV": 0.41}, "eV in a cell of twice the area": 0.82}}, {"charges": "+1/−1", "eV": {"HSE06": 0.67, "HISS": 0.96, "TASK": 0.53, "r²SCAN": 0.44}, "against GaAs": {"in the gap": ["HSE06", "HISS", "TASK", "r²SCAN"]}, "in_HSE06": {"both_charges_can_be_the_lowest": true, "mass_weighted_distortion_angstrom_root_u": 15.8, "note": "The two charges differ in their bonds, so the distortion and any relaxation energy include that rebonding, which may have a barrier.", "from the edges of GaAs, eV": {"over_valence": 0.67, "under_conduction": 0.58}, "from the edges of amorphous Al₂O₃, eV": {"over_valence": 3.4, "under_conduction": 2.04}, "eV in a cell of twice the area": 0.64}}, {"charges": "0/−1", "eV": {"HSE06": 0.6, "HISS": 0.93, "TASK": 0.45, "r²SCAN": 0.41}, "against GaAs": {"in the gap": ["HSE06", "HISS", "TASK", "r²SCAN"]}, "in_HSE06": {"both_charges_can_be_the_lowest": false, "note": "The two charges differ in their bonds, so the distortion and any relaxation energy include that rebonding, which may have a barrier.", "from the edges of GaAs, eV": {"over_valence": 0.6, "under_conduction": 0.64}, "from the edges of amorphous Al₂O₃, eV": {"over_valence": 3.33, "under_conduction": 2.1}, "at the fixed atoms of charge 0": {"vertical_level_eV": 1.13, "relaxation_energy_eV": 0.53}, "at the fixed atoms of charge −1": {"vertical_level_eV": 0.11, "relaxation_energy_eV": 0.5}, "eV in a cell of twice the area": 0.46}}, {"charges": "−1/−2", "eV": {"HSE06": 1.26, "HISS": 1.39, "TASK": 1.26, "r²SCAN": 0.86}, "against GaAs": {"over the conduction edge": ["HSE06", "r²SCAN"], "in the gap": ["HISS", "TASK"]}, "in_HSE06": {"both_charges_can_be_the_lowest": false, "mass_weighted_distortion_angstrom_root_u": 15.9, "note": "The two charges differ in their bonds, so the distortion and any relaxation energy include that rebonding, which may have a barrier.", "from the edges of GaAs, eV": {"over_valence": 1.26, "under_conduction": -0.01}, "from the edges of amorphous Al₂O₃, eV": {"over_valence": 3.99, "under_conduction": 1.45}, "at the fixed atoms of charge −1": {"vertical_level_eV": 1.72, "relaxation_energy_eV": 0.46}, "at the fixed atoms of charge −2": {"vertical_level_eV": 0.51, "relaxation_energy_eV": 0.75}, "eV in a cell of twice the area": 1.5}}, {"charges": "−1/−3", "eV": {"HSE06": 0.98, "HISS": 1.03, "TASK": 0.95, "r²SCAN": 0.69}, "against GaAs": {"in the gap": ["HSE06", "HISS", "TASK", "r²SCAN"]}, "in_HSE06": {"both_charges_can_be_the_lowest": true, "mass_weighted_distortion_angstrom_root_u": 22.0, "note": "The two charges differ in their bonds, so the distortion and any relaxation energy include that rebonding, which may have a barrier.", "from the edges of GaAs, eV": {"over_valence": 0.98, "under_conduction": 0.27}, "from the edges of amorphous Al₂O₃, eV": {"over_valence": 3.71, "under_conduction": 1.73}, "eV in a cell of twice the area": 1.17}}, {"charges": "−2/−3", "eV": {"HSE06": 0.7, "HISS": 0.67, "TASK": 0.65, "r²SCAN": 0.53}, "against GaAs": {"in the gap": ["HSE06", "HISS", "TASK", "r²SCAN"]}, "in_HSE06": {"both_charges_can_be_the_lowest": false, "mass_weighted_distortion_angstrom_root_u": 8.1, "note": "The two charges differ in their bonds, so the distortion and any relaxation energy include that rebonding, which may have a barrier.", "from the edges of GaAs, eV": {"over_valence": 0.7, "under_conduction": 0.55}, "from the edges of amorphous Al₂O₃, eV": {"over_valence": 3.42, "under_conduction": 2.01}, "at the fixed atoms of charge −2": {"vertical_level_eV": 1.24, "relaxation_energy_eV": 0.54}, "at the fixed atoms of charge −3": {"vertical_level_eV": 0.52, "relaxation_energy_eV": 0.18}, "eV in a cell of twice the area": 0.85}}], "U = E(q+1) + E(q−1) − 2E(q), in eV, by q": {"+2": {"HSE06": -0.36, "HISS": -0.25, "TASK": -0.42, "r²SCAN": -0.28}, "+1": {"HSE06": 1.06, "HISS": 1.04, "TASK": 1.25, "r²SCAN": 0.96}, "0": {"HSE06": -0.13, "HISS": -0.06, "TASK": -0.15, "r²SCAN": -0.05}, "−1": {"HSE06": 0.66, "HISS": 0.46, "TASK": 0.81, "r²SCAN": 0.45}, "−2": {"HSE06": -0.57, "HISS": -0.73, "TASK": -0.62, "r²SCAN": -0.33}}, "charge_states": [{"charge": "+3", "formation_energy_eV": {"HSE06": 3.24, "HISS": 3.11, "r²SCAN": 3.92}, "in_HSE06": {"net_spin_moment_mu_B": 0, "atoms": [{"atom": "Ga54", "bonds_angstrom": {"As48": 2.388, "As45": 2.391, "As62": 2.397}, "bond_angles_degrees": [117.8, 117.8, 119.7], "iao_charge": 0.25, "iao_charge_in_the_clean_stack": 0.08}, {"atom": "Ga69", "bonds_angstrom": {"As76": 2.371, "As77": 2.386, "As58": 2.405}, "bond_angles_degrees": [114.4, 119.1, 120.8], "iao_charge": 0.22, "iao_charge_in_the_clean_stack": 0.08}, {"atom": "Ga72", "bonds_angstrom": {"As79": 2.382, "As80": 2.393, "As64": 2.403}, "bond_angles_degrees": [117.0, 118.4, 120.3], "iao_charge": 0.23, "iao_charge_in_the_clean_stack": 0.08}, {"atom": "Ga55", "bonds_angstrom": {"As44": 2.384, "As47": 2.391, "As60": 2.394}, "bond_angles_degrees": [117.6, 118.3, 119.0], "iao_charge": 0.25, "iao_charge_in_the_clean_stack": 0.08}], "distances_across_the_defect_angstrom": {"Ga69–Ga72": 4.82, "Ga69–Ga55": 4.84, "Ga54–Ga69": 4.85, "Ga54–Ga55": 4.86, "Ga54–Ga72": 4.86, "Ga72–Ga55": 4.87}, "largest_move_of_a_host_atom_angstrom": {"within 5 Å": 0.53, "beyond": 0.12}, "localised_orbitals": [{"eV": 0.42, "spin": "both", "filling": 0.0, "share_on_the_near_atoms": 0.7, "largest_shares": {"Ga72": 0.14, "Ga69": 0.14, "Ga54": 0.13, "Ga55": 0.11}}, {"eV": 1.14, "spin": "both", "filling": 0.0, "share_on_the_near_atoms": 0.55, "largest_shares": {"Ga55": 0.2, "Ga54": 0.17, "Ga52": 0.04, "Ga49": 0.04}}, {"eV": 1.4, "spin": "both", "filling": 0.0, "share_on_the_near_atoms": 0.41, "largest_shares": {"Ga54": 0.07, "Ga55": 0.05, "Ga72": 0.05, "Ga69": 0.04}}], "included_correction_for_periodic_images_eV": 0.45, "near_atoms_angstrom": {"Ga54": [1.71, 1.68, -1.72], "Ga69": [-1.7, 1.7, 1.73], "Ga55": [-1.75, -1.73, -1.69], "Ga72": [1.69, -1.72, 1.76], "As62": [2.83, 2.81, 0.08], "As64": [2.82, -2.85, -0.04], "As79": [-0.11, -2.77, 2.9], "As76": [-2.8, -0.05, 2.9], "As45": [-0.04, 2.86, -2.85], "As44": [-2.88, 0.02, -2.84], "As58": [-2.87, 2.84, -0.04], "As48": [2.82, -0.07, -2.9], "As47": [0.0, -2.88, -2.85], "As60": [-2.91, -2.87, 0.07], "As77": [0.0, 2.8, 2.98], "As80": [2.88, -0.01, 2.94], "Ga37": [-1.4, 1.37, -4.27]}}, "change of HSE06's formation energy in a cell of twice the area, eV": -0.03}, {"charge": "+2", "formation_energy_eV": {"HSE06": 3.27, "HISS": 3.32, "r²SCAN": 3.7}, "in_HSE06": {"net_spin_moment_mu_B": 1, "atoms": [{"atom": "Ga54", "bonds_angstrom": {"As62": 2.404, "As45": 2.405, "As48": 2.407}, "bond_angles_degrees": [115.3, 116.2, 117.3], "iao_charge": 0.19, "iao_charge_in_the_clean_stack": 0.08}, {"atom": "Ga69", "bonds_angstrom": {"As76": 2.422, "As77": 2.433, "As58": 2.455}, "bond_angles_degrees": [107.1, 111.0, 112.5], "iao_charge": 0.05, "iao_charge_in_the_clean_stack": 0.08}, {"atom": "Ga72", "bonds_angstrom": {"As79": 2.402, "As80": 2.409, "As64": 2.423}, "bond_angles_degrees": [114.4, 114.7, 116.8], "iao_charge": 0.14, "iao_charge_in_the_clean_stack": 0.08}, {"atom": "Ga55", "bonds_angstrom": {"As44": 2.394, "As60": 2.4, "As47": 2.405}, "bond_angles_degrees": [115.9, 116.9, 117.0], "iao_charge": 0.2, "iao_charge_in_the_clean_stack": 0.08}], "distances_across_the_defect_angstrom": {"Ga69–Ga72": 4.21, "Ga54–Ga69": 4.3, "Ga69–Ga55": 4.33, "Ga54–Ga72": 4.5, "Ga72–Ga55": 4.54, "Ga54–Ga55": 4.6}, "largest_move_of_a_host_atom_angstrom": {"within 5 Å": 0.38, "beyond": 0.07}, "hirshfeld_spins": {"Ga69": 0.27, "Ga72": 0.14, "Ga54": 0.1, "Ga55": 0.08}, "hyperfine_couplings_MHz": [{"atom": "Ga69", "isotope": "Ga-69", "isotropic": 421.9, "principal_values": [368.7, 369.0, 528.0]}, {"atom": "Ga72", "isotope": "Ga-69", "isotropic": 76.7, "principal_values": [50.7, 51.0, 128.5]}, {"atom": "Ga54", "isotope": "Ga-69", "isotropic": 21.0, "principal_values": [5.6, 5.8, 51.6]}, {"atom": "Ga55", "isotope": "Ga-69", "isotropic": 18.8, "principal_values": [7.5, 7.6, 41.3]}], "localised_orbitals": [{"eV": -0.45, "spin": "up", "filling": 1.0, "share_on_the_near_atoms": 0.73, "largest_shares": {"Ga69": 0.23, "Ga72": 0.13, "Ga54": 0.09, "Ga55": 0.07}}, {"eV": 0.35, "spin": "down", "filling": 0.0, "share_on_the_near_atoms": 0.74, "largest_shares": {"Ga69": 0.19, "Ga72": 0.14, "Ga54": 0.11, "Ga55": 0.09}}, {"eV": 1.1, "spin": "up", "filling": 0.0, "share_on_the_near_atoms": 0.59, "largest_shares": {"Ga54": 0.21, "Ga55": 0.16, "Ga49": 0.04, "As62": 0.04}}, {"eV": 1.23, "spin": "up", "filling": 0.0, "share_on_the_near_atoms": 0.65, "largest_shares": {"Ga55": 0.16, "Ga69": 0.15, "Ga54": 0.11, "As77": 0.04}}], "included_correction_for_periodic_images_eV": 0.2, "near_atoms_angstrom": {"Ga69": [-1.42, 1.42, 1.46], "Ga72": [1.54, -1.56, 1.62], "Ga54": [1.6, 1.59, -1.59], "Ga55": [-1.67, -1.64, -1.59], "As64": [2.79, -2.83, -0.02], "As58": [-2.83, 2.8, 0.0], "As62": [2.83, 2.81, 0.08], "As76": [-2.77, -0.01, 2.87], "As48": [2.8, -0.06, -2.86], "As79": [-0.1, -2.77, 2.89], "As45": [-0.04, 2.85, -2.82], "As47": [-0.01, -2.86, -2.83], "As44": [-2.88, 0.02, -2.82], "As77": [-0.03, 2.76, 2.94], "As60": [-2.9, -2.86, 0.08], "As80": [2.85, -0.01, 2.91], "Ga37": [-1.41, 1.38, -4.24]}}, "change of HSE06's formation energy in a cell of twice the area, eV": 0.01}, {"charge": "+1", "formation_energy_eV": {"HSE06": 2.94, "HISS": 3.28, "r²SCAN": 3.2}, "in_HSE06": {"net_spin_moment_mu_B": 0, "atoms": [{"atom": "Ga54", "bonds_angstrom": {"As62": 2.492, "As45": 2.506, "As48": 2.607}, "bond_angles_degrees": [96.9, 98.2, 104.2], "iao_charge": 0.0, "iao_charge_in_the_clean_stack": 0.08}, {"atom": "Ga69", "bonds_angstrom": {"As77": 2.498, "As58": 2.52, "As76": 2.577}, "bond_angles_degrees": [94.0, 97.3, 105.4], "iao_charge": -0.01, "iao_charge_in_the_clean_stack": 0.08}, {"atom": "Ga72", "bonds_angstrom": {"As79": 2.395, "As80": 2.402, "As64": 2.407}, "bond_angles_degrees": [115.9, 117.0, 117.0], "iao_charge": 0.19, "iao_charge_in_the_clean_stack": 0.08}, {"atom": "Ga55", "bonds_angstrom": {"As44": 2.391, "As47": 2.397, "As60": 2.397}, "bond_angles_degrees": [117.0, 117.4, 117.5], "iao_charge": 0.23, "iao_charge_in_the_clean_stack": 0.08}], "distances_across_the_defect_angstrom": {"Ga54–Ga69": 2.95, "Ga54–Ga72": 4.01, "Ga69–Ga72": 4.02, "Ga69–Ga55": 4.11, "Ga54–Ga55": 4.11, "Ga72–Ga55": 4.7}, "largest_move_of_a_host_atom_angstrom": {"within 5 Å": 0.55, "beyond": 0.17}, "localised_orbitals": [{"eV": 1.15, "spin": "both", "filling": 0.0, "share_on_the_near_atoms": 0.58, "largest_shares": {"Ga55": 0.14, "Ga54": 0.12, "Ga69": 0.07, "Ga72": 0.05}}, {"eV": 1.38, "spin": "both", "filling": 0.0, "share_on_the_near_atoms": 0.6, "largest_shares": {"Ga55": 0.15, "Ga69": 0.11, "Ga54": 0.1, "As77": 0.04}}, {"eV": 1.57, "spin": "both", "filling": 0.0, "share_on_the_near_atoms": 0.65, "largest_shares": {"Ga72": 0.29, "Ga55": 0.05, "As80": 0.05, "Ga54": 0.04}}], "included_correction_for_periodic_images_eV": 0.06, "near_atoms_angstrom": {"Ga54": [1.04, 1.31, -1.02], "Ga69": [-1.03, 1.33, 1.08], "Ga72": [1.63, -1.61, 1.66], "Ga55": [-1.72, -1.68, -1.63], "As48": [2.6, 0.02, -2.66], "As76": [-2.6, 0.07, 2.7], "As62": [2.76, 2.75, 0.05], "As45": [-0.03, 2.8, -2.73], "As58": [-2.79, 2.78, 0.0], "As77": [-0.02, 2.74, 2.88], "As79": [-0.08, -2.78, 2.87], "As64": [2.82, -2.86, -0.03], "As47": [-0.02, -2.88, -2.83], "As44": [-2.9, 0.02, -2.82], "As60": [-2.91, -2.88, 0.07], "As80": [2.9, 0.0, 2.92], "Ga37": [-1.41, 1.41, -4.2]}}, "change of HSE06's formation energy in a cell of twice the area, eV": 0.04, "higher_forms_without_the_electronic_search": {"r²SCAN": [{"eV_higher": 0.03, "net_spin_moment_mu_B": 0}, {"eV_higher": 0.14, "net_spin_moment_mu_B": 0}]}}, {"charge": "0", "formation_energy_eV": {"HSE06": 3.68, "HISS": 4.27, "r²SCAN": 3.66}, "in_HSE06": {"net_spin_moment_mu_B": 1, "atoms": [{"atom": "Ga54", "bonds_angstrom": {"As62": 2.484, "As45": 2.5, "As48": 2.598}, "bond_angles_degrees": [97.9, 99.4, 106.1], "iao_charge": 0.01, "iao_charge_in_the_clean_stack": 0.08}, {"atom": "Ga69", "bonds_angstrom": {"As58": 2.536, "As77": 2.565, "As76": 2.62}, "bond_angles_degrees": [89.8, 95.5, 101.2], "iao_charge": -0.01, "iao_charge_in_the_clean_stack": 0.08}, {"atom": "Ga72", "bonds_angstrom": {"As79": 2.396, "As64": 2.405, "As80": 2.411}, "bond_angles_degrees": [115.8, 116.4, 117.7], "iao_charge": 0.2, "iao_charge_in_the_clean_stack": 0.08}, {"atom": "Ga55", "bonds_angstrom": {"As60": 2.463, "As44": 2.478, "As47": 2.509}, "bond_angles_degrees": [103.8, 104.4, 106.9], "iao_charge": -0.01, "iao_charge_in_the_clean_stack": 0.08}], "distances_across_the_defect_angstrom": {"Ga54–Ga69": 2.89, "Ga69–Ga55": 3.35, "Ga54–Ga55": 3.65, "Ga69–Ga72": 3.95, "Ga54–Ga72": 4.07, "Ga72–Ga55": 4.18}, "largest_move_of_a_host_atom_angstrom": {"within 5 Å": 0.65, "beyond": 0.17}, "hirshfeld_spins": {"Ga55": 0.32, "Ga54": 0.1, "As60": 0.06, "As44": 0.05}, "hyperfine_couplings_MHz": [{"atom": "Ga55", "isotope": "Ga-69", "isotropic": 1890.6, "principal_values": [1827.8, 1830.5, 2013.7]}, {"atom": "Ga54", "isotope": "Ga-69", "isotropic": 865.5, "principal_values": [847.0, 853.3, 896.4]}, {"atom": "As62", "isotope": "As-75", "isotropic": 177.7, "principal_values": [166.1, 170.3, 196.8]}, {"atom": "As60", "isotope": "As-75", "isotropic": 157.7, "principal_values": [139.7, 145.2, 188.3]}], "localised_orbitals": [{"eV": 0.37, "spin": "up", "filling": 1.0, "share_on_the_near_atoms": 0.66, "largest_shares": {"Ga55": 0.25, "Ga54": 0.09, "As60": 0.06, "Ga69": 0.05}}, {"eV": 1.12, "spin": "down", "filling": 0.0, "share_on_the_near_atoms": 0.62, "largest_shares": {"Ga55": 0.2, "Ga54": 0.11, "Ga69": 0.06, "As60": 0.05}}, {"eV": 1.45, "spin": "up", "filling": 0.0, "share_on_the_near_atoms": 0.58, "largest_shares": {"Ga54": 0.13, "Ga69": 0.13, "Ga55": 0.05, "As48": 0.04}}, {"eV": 1.56, "spin": "down", "filling": 0.0, "share_on_the_near_atoms": 0.56, "largest_shares": {"Ga54": 0.11, "Ga69": 0.11, "Ga55": 0.09, "As48": 0.04}}], "included_correction_for_periodic_images_eV": 0.0, "near_atoms_angstrom": {"Ga69": [-1.01, 1.23, 0.94], "Ga54": [1.08, 1.36, -1.05], "Ga55": [-1.42, -1.3, -1.21], "Ga72": [1.62, -1.64, 1.65], "As76": [-2.6, 0.06, 2.68], "As48": [2.61, 0.03, -2.67], "As77": [-0.05, 2.69, 2.82], "As47": [-0.09, -2.8, -2.73], "As58": [-2.79, 2.76, -0.02], "As45": [-0.04, 2.81, -2.75], "As62": [2.79, 2.78, 0.05], "As44": [-2.86, -0.02, -2.76], "As79": [-0.08, -2.8, 2.87], "As64": [2.82, -2.87, -0.03], "As60": [-2.88, -2.84, 0.03], "As80": [2.89, -0.01, 2.9], "Ga37": [-1.45, 1.39, -4.16]}}, "change of HSE06's formation energy in a cell of twice the area, eV": 0.12, "higher_forms_without_the_electronic_search": {"r²SCAN": [{"eV_higher": 0.14, "net_spin_moment_mu_B": 1}]}}, {"charge": "−1", "formation_energy_eV": {"HSE06": 4.28, "HISS": 5.2, "r²SCAN": 4.07}, "in_HSE06": {"net_spin_moment_mu_B": 0, "atoms": [{"atom": "Ga54", "bonds_angstrom": {"As62": 2.472, "As48": 2.5, "As45": 2.695, "Ga72": 2.798}, "bond_angles_degrees": [94.7, 94.9, 103.6, 103.9, 108.2, 147.9], "iao_charge": 0.01, "iao_charge_in_the_clean_stack": 0.08}, {"atom": "Ga69", "bonds_angstrom": {"As76": 2.463, "As58": 2.504, "As77": 2.7, "Ga55": 2.774}, "bond_angles_degrees": [91.8, 95.2, 103.4, 103.7, 106.6, 151.0], "iao_charge": 0.03, "iao_charge_in_the_clean_stack": 0.08}, {"atom": "Ga72", "bonds_angstrom": {"As80": 2.484, "As64": 2.491, "As79": 2.667, "Ga54": 2.798}, "bond_angles_degrees": [95.4, 96.9, 102.0, 103.5, 107.2, 147.8], "iao_charge": 0.03, "iao_charge_in_the_clean_stack": 0.08}, {"atom": "Ga55", "bonds_angstrom": {"As60": 2.473, "As44": 2.484, "As47": 2.692, "Ga69": 2.774}, "bond_angles_degrees": [95.4, 95.8, 102.9, 104.0, 106.7, 147.7], "iao_charge": 0.0, "iao_charge_in_the_clean_stack": 0.08}], "distances_across_the_defect_angstrom": {"Ga69–Ga55": 2.77, "Ga54–Ga72": 2.8, "Ga69–Ga72": 3.54, "Ga54–Ga69": 3.55, "Ga72–Ga55": 3.6, "Ga54–Ga55": 3.63}, "new_bonds_angstrom": {"Ga54–Ga72": 2.8, "Ga55–Ga69": 2.77}, "largest_move_of_a_host_atom_angstrom": {"within 5 Å": 0.65, "beyond": 0.2}, "localised_orbitals": [{"eV": 0.17, "spin": "both", "filling": 1.0, "share_on_the_near_atoms": 0.58, "largest_shares": {"Ga55": 0.09, "Ga54": 0.08, "Ga72": 0.05, "Ga69": 0.05}}, {"eV": 1.69, "spin": "both", "filling": 0.0, "share_on_the_near_atoms": 0.54, "largest_shares": {"Ga54": 0.13, "Ga72": 0.13, "As45": 0.05, "Ga38": 0.04}}, {"eV": 1.71, "spin": "both", "filling": 0.0, "share_on_the_near_atoms": 0.54, "largest_shares": {"Ga69": 0.14, "Ga55": 0.12, "As47": 0.04, "As77": 0.04}}], "included_correction_for_periodic_images_eV": 0.03, "near_atoms_angstrom": {"Ga54": [1.5, 0.98, -0.94], "Ga69": [-1.48, 0.94, 1.0], "Ga72": [1.47, -1.0, 1.05], "Ga55": [-1.53, -1.04, -0.94], "As45": [0.08, 2.61, -2.55], "As79": [0.04, -2.57, 2.66], "As47": [-0.12, -2.65, -2.58], "As77": [-0.14, 2.55, 2.7], "As48": [2.82, -0.05, -2.79], "As64": [2.81, -2.81, -0.02], "As58": [-2.86, 2.77, -0.01], "As62": [2.85, 2.79, 0.06], "As44": [-2.89, -0.01, -2.75], "As76": [-2.82, -0.01, 2.83], "As80": [2.87, -0.02, 2.85], "As60": [-2.9, -2.83, 0.06], "Ga37": [-1.4, 1.38, -4.08]}}, "change of HSE06's formation energy in a cell of twice the area, eV": -0.03, "higher_forms_without_the_electronic_search": {"HSE06": [{"eV_higher": 0.07, "net_spin_moment_mu_B": 0, "new_bonds_angstrom": {"Ga54–Ga72": 2.68, "Ga55–Ga72": 2.61}, "broken_bonds_angstrom": {"Ga72–As80": 3.01}}], "r²SCAN": [{"eV_higher": 0.03, "net_spin_moment_mu_B": 0, "new_bonds_angstrom": {"Ga54–Ga69": 2.82, "Ga55–Ga72": 2.78}}, {"eV_higher": 0.19, "net_spin_moment_mu_B": 0, "new_bonds_angstrom": {"Ga54–Ga55": 2.76, "Ga69–Ga72": 2.83}}, {"eV_higher": 0.24, "net_spin_moment_mu_B": 0, "new_bonds_angstrom": {"Ga54–Ga55": 2.6, "Ga54–Ga72": 2.66}, "broken_bonds_angstrom": {"As45–Ga54": 2.83, "Ga54–As62": 3.04}}, {"eV_higher": 0.38, "net_spin_moment_mu_B": 0, "new_bonds_angstrom": {"Ga54–Ga69": 2.66, "Ga69–Ga72": 2.58}, "broken_bonds_angstrom": {"As58–Ga69": 3.16}}]}}, {"charge": "−2", "formation_energy_eV": {"HSE06": 5.55, "HISS": 6.59, "r²SCAN": 4.93}, "in_HSE06": {"net_spin_moment_mu_B": 1, "atoms": [{"atom": "Ga54", "bonds_angstrom": {"As62": 2.442, "As45": 2.503, "As48": 2.549, "Ga69": 2.574}, "bond_angles_degrees": [101.2, 104.5, 106.3, 109.4, 112.6, 121.9], "iao_charge": -0.01, "iao_charge_in_the_clean_stack": 0.08}, {"atom": "Ga69", "bonds_angstrom": {"Ga55": 2.512, "Ga54": 2.574, "Ga72": 2.735}, "bond_angles_degrees": [92.1, 96.6, 100.2], "iao_charge": -0.05, "iao_charge_in_the_clean_stack": 0.08}, {"atom": "Ga72", "bonds_angstrom": {"As80": 2.456, "As79": 2.456, "As64": 2.503, "Ga69": 2.735}, "bond_angles_degrees": [102.8, 106.6, 106.8, 109.5, 110.6, 120.4], "iao_charge": 0.05, "iao_charge_in_the_clean_stack": 0.08}, {"atom": "Ga55", "bonds_angstrom": {"As60": 2.439, "As44": 2.481, "Ga69": 2.512, "As47": 2.54}, "bond_angles_degrees": [102.4, 104.1, 106.9, 110.1, 110.9, 121.9], "iao_charge": -0.02, "iao_charge_in_the_clean_stack": 0.08}, {"atom": "As58", "bonds_angstrom": {"Ga50": 2.432, "Ga53": 2.435, "Ga66": 2.476}, "bond_angles_degrees": [100.9, 101.5, 106.4], "iao_charge": -0.13, "iao_charge_in_the_clean_stack": -0.08}, {"atom": "As76", "bonds_angstrom": {"Ga87": 2.458, "Ga68": 2.479, "Ga82": 2.484}, "bond_angles_degrees": [98.5, 100.5, 103.4], "iao_charge": -0.12, "iao_charge_in_the_clean_stack": -0.08}, {"atom": "As77", "bonds_angstrom": {"Ga86": 2.458, "Ga70": 2.461, "Ga85": 2.486}, "bond_angles_degrees": [100.2, 104.6, 107.1], "iao_charge": -0.16, "iao_charge_in_the_clean_stack": -0.08}, {"atom": "Ga100", "bonds_angstrom": {"O112": 1.924, "O107": 1.975, "As92": 2.494, "As91": 2.558}, "bond_angles_degrees": [88.8, 89.8, 95.3, 115.6, 125.9, 137.7], "iao_charge": 0.74, "iao_charge_in_the_clean_stack": 0.82}], "distances_across_the_defect_angstrom": {"Ga69–Ga55": 2.51, "Ga54–Ga69": 2.57, "Ga69–Ga72": 2.73, "Ga54–Ga72": 3.82, "Ga54–Ga55": 3.9, "Ga72–Ga55": 3.92}, "new_bonds_angstrom": {"Ga54–Ga69": 2.57, "Ga55–Ga69": 2.51, "Ga69–Ga72": 2.73}, "broken_bonds_angstrom": {"As58–Ga69": 3.14, "Ga69–As76": 3.01, "Ga69–As77": 3.21, "Ga100–O222": 2.54}, "largest_move_of_a_host_atom_angstrom": {"within 5 Å": 1.71, "beyond": 0.35}, "hirshfeld_spins": {"Ga72": 0.2, "Ga69": 0.16, "Ga54": 0.08, "As79": 0.06}, "hyperfine_couplings_MHz": [{"atom": "Ga72", "isotope": "Ga-69", "isotropic": 620.5, "principal_values": [560.0, 563.1, 738.5]}, {"atom": "Ga54", "isotope": "Ga-69", "isotropic": 433.9, "principal_values": [412.7, 417.3, 471.7]}, {"atom": "Ga69", "isotope": "Ga-69", "isotropic": -167.7, "principal_values": [-221.9, -213.9, -67.2]}, {"atom": "As58", "isotope": "As-75", "isotropic": 156.8, "principal_values": [137.4, 138.8, 194.0]}], "localised_orbitals": [{"eV": 0.31, "spin": "up", "filling": 1.0, "share_on_the_near_atoms": 0.63, "largest_shares": {"Ga55": 0.11, "Ga69": 0.1, "As77": 0.1, "Ga54": 0.08}}, {"eV": 0.39, "spin": "down", "filling": 1.0, "share_on_the_near_atoms": 0.64, "largest_shares": {"Ga55": 0.12, "Ga69": 0.11, "As77": 0.09, "Ga54": 0.09}}, {"eV": 0.55, "spin": "up", "filling": 1.0, "share_on_the_near_atoms": 0.64, "largest_shares": {"Ga72": 0.14, "Ga69": 0.11, "As58": 0.08, "Ga54": 0.06}}, {"eV": 1.21, "spin": "down", "filling": 0.0, "share_on_the_near_atoms": 0.68, "largest_shares": {"Ga72": 0.17, "Ga69": 0.15, "Ga54": 0.08, "As79": 0.05}}, {"eV": 2.05, "spin": "up", "filling": 0.0, "share_on_the_near_atoms": 0.54, "largest_shares": {"Ga69": 0.19, "Ga54": 0.05, "Ga72": 0.05, "Ga55": 0.05}}, {"eV": 2.15, "spin": "down", "filling": 0.0, "share_on_the_near_atoms": 0.49, "largest_shares": {"Ga69": 0.16, "Ga72": 0.06, "Ga54": 0.04, "As58": 0.04}}], "included_correction_for_periodic_images_eV": 0.12, "near_atoms_angstrom": {"Ga69": [-0.52, 0.36, 0.41], "Ga54": [1.24, 1.43, -1.14], "Ga55": [-1.54, -1.31, -1.17], "Ga72": [1.33, -1.33, 1.5], "As76": [-2.52, 0.05, 2.63], "As77": [-0.12, 2.53, 2.74], "As58": [-2.67, 2.62, 0.05], "As48": [2.68, 0.03, -2.71], "As47": [-0.12, -2.76, -2.69], "As64": [2.74, -2.79, 0.04], "As45": [-0.02, 2.84, -2.77], "As62": [2.84, 2.82, 0.07], "As44": [-2.92, -0.03, -2.78], "As79": [-0.05, -2.83, 2.88], "As80": [2.88, -0.05, 2.91], "As60": [-2.93, -2.9, 0.05], "Ga70": [1.33, 4.11, 1.53], "Ga37": [-1.45, 1.39, -4.13], "Ga86": [1.39, 1.34, 4.27], "Ga53": [-1.52, 4.21, -1.38], "Ga68": [-4.2, -1.42, 1.56], "Ga50": [-4.27, 1.45, -1.37], "Ga87": [-1.49, -1.39, 4.33], "Ga82": [-3.98, 1.39, 4.13], "Ga85": [-1.44, 4.13, 4.12], "Ga66": [-4.18, 4.1, 1.33], "As92": [-2.95, -2.94, 5.63], "As91": [-5.34, -0.08, 5.57], "Ga100": [-4.28, -1.65, 7.29], "O112": [-2.76, -1.65, 8.46], "O107": [5.27, -2.39, 7.71]}}, "change of HSE06's formation energy in a cell of twice the area, eV": 0.21, "higher_forms_without_the_electronic_search": {"r²SCAN": [{"eV_higher": 0.18, "net_spin_moment_mu_B": 1, "new_bonds_angstrom": {"Ga54–Ga55": 2.42, "Ga54–Ga69": 2.48, "Ga54–Ga72": 2.48}, "broken_bonds_angstrom": {"As45–Ga54": 3.62, "As48–Ga54": 3.6, "Ga54–As62": 3.65}}, {"eV_higher": 0.28, "net_spin_moment_mu_B": 1, "new_bonds_angstrom": {"Ga54–Ga55": 2.84, "Ga69–Ga72": 2.75}}, {"eV_higher": 0.33, "net_spin_moment_mu_B": 1, "new_bonds_angstrom": {"Ga54–Ga69": 2.78, "Ga55–Ga72": 2.86}}]}}, {"charge": "−3", "formation_energy_eV": {"HSE06": 6.24, "HISS": 7.26, "r²SCAN": 5.45}, "in_HSE06": {"net_spin_moment_mu_B": 0, "atoms": [{"atom": "Ga54", "bonds_angstrom": {"Ga69": 2.412, "As62": 2.448, "As45": 2.463, "As48": 2.519}, "bond_angles_degrees": [106.5, 106.6, 106.9, 110.9, 111.1, 114.4], "iao_charge": -0.03, "iao_charge_in_the_clean_stack": 0.08}, {"atom": "Ga69", "bonds_angstrom": {"Ga54": 2.412, "Ga55": 2.414, "Ga72": 2.414}, "bond_angles_degrees": [111.5, 113.1, 113.4], "iao_charge": -0.04, "iao_charge_in_the_clean_stack": 0.08}, {"atom": "Ga72", "bonds_angstrom": {"Ga69": 2.414, "As79": 2.445, "As80": 2.452, "As64": 2.522}, "bond_angles_degrees": [105.0, 106.3, 107.0, 111.3, 112.1, 114.5], "iao_charge": -0.03, "iao_charge_in_the_clean_stack": 0.08}, {"atom": "Ga55", "bonds_angstrom": {"Ga69": 2.414, "As60": 2.446, "As44": 2.462, "As47": 2.521}, "bond_angles_degrees": [106.0, 106.1, 106.3, 110.5, 113.6, 113.7], "iao_charge": -0.03, "iao_charge_in_the_clean_stack": 0.08}, {"atom": "As58", "bonds_angstrom": {"Ga50": 2.421, "Ga53": 2.428, "Ga66": 2.44}, "bond_angles_degrees": [100.1, 101.3, 105.3], "iao_charge": -0.17, "iao_charge_in_the_clean_stack": -0.08}, {"atom": "As76", "bonds_angstrom": {"Ga87": 2.452, "Ga82": 2.452, "Ga68": 2.479}, "bond_angles_degrees": [98.7, 99.0, 101.6], "iao_charge": -0.16, "iao_charge_in_the_clean_stack": -0.08}, {"atom": "As77", "bonds_angstrom": {"Ga86": 2.458, "Ga70": 2.469, "Ga85": 2.473}, "bond_angles_degrees": [100.1, 103.3, 107.2], "iao_charge": -0.17, "iao_charge_in_the_clean_stack": -0.08}, {"atom": "Ga100", "bonds_angstrom": {"O112": 1.924, "O107": 1.978, "As92": 2.432, "As91": 2.553}, "bond_angles_degrees": [89.4, 93.4, 98.3, 119.9, 120.4, 136.1], "iao_charge": 0.7, "iao_charge_in_the_clean_stack": 0.82}], "distances_across_the_defect_angstrom": {"Ga54–Ga69": 2.41, "Ga69–Ga55": 2.41, "Ga69–Ga72": 2.41, "Ga54–Ga55": 3.99, "Ga72–Ga55": 4.03, "Ga54–Ga72": 4.03}, "new_bonds_angstrom": {"Ga54–Ga69": 2.41, "Ga55–Ga69": 2.41, "Ga69–Ga72": 2.41, "Al147–O211": 2.09}, "broken_bonds_angstrom": {"As58–Ga69": 3.78, "Ga69–As76": 3.61, "Ga69–As77": 3.71, "Ga100–O222": 2.77, "Al181–O211": 2.61, "Al192–O255": 2.51}, "largest_move_of_a_host_atom_angstrom": {"within 5 Å": 2.44, "beyond": 0.49}, "localised_orbitals": [{"eV": 0.4, "spin": "both", "filling": 1.0, "share_on_the_near_atoms": 0.6, "largest_shares": {"As77": 0.11, "Ga69": 0.1, "As76": 0.09, "Ga55": 0.08}}, {"eV": 0.59, "spin": "both", "filling": 1.0, "share_on_the_near_atoms": 0.61, "largest_shares": {"Ga69": 0.12, "Ga72": 0.1, "As58": 0.1, "Ga54": 0.04}}], "included_correction_for_periodic_images_eV": 0.25, "near_atoms_angstrom": {"Ga69": [-0.01, -0.02, 0.05], "Ga54": [1.29, 1.48, -1.32], "Ga55": [-1.53, -1.34, -1.27], "Ga72": [1.33, -1.35, 1.56], "As76": [-2.52, 0.12, 2.65], "As77": [-0.18, 2.53, 2.75], "As58": [-2.69, 2.64, 0.09], "As48": [2.74, 0.03, -2.79], "As64": [2.75, -2.8, 0.06], "As47": [-0.11, -2.8, -2.75], "As62": [2.81, 2.82, 0.05], "As45": [-0.04, 2.91, -2.82], "As44": [-2.94, 0.0, -2.79], "As79": [-0.04, -2.85, 2.92], "As60": [-2.92, -2.86, 0.05], "As80": [2.88, -0.06, 2.95], "Ga70": [1.3, 4.09, 1.53], "Ga37": [-1.45, 1.4, -4.13], "Ga86": [1.37, 1.35, 4.26], "Ga68": [-4.18, -1.38, 1.59], "Ga53": [-1.56, 4.22, -1.36], "Ga50": [-4.27, 1.48, -1.34], "Ga87": [-1.49, -1.36, 4.3], "Ga82": [-4.03, 1.36, 4.14], "Ga85": [-1.46, 4.13, 4.13], "Ga66": [-4.21, 4.11, 1.31], "As92": [-2.91, -2.97, 5.57], "As91": [-5.36, -0.1, 5.61], "Ga100": [-4.25, -1.75, 7.2], "O112": [-2.82, -1.69, 8.49], "O107": [5.3, -2.42, 7.72]}}, "change of HSE06's formation energy in a cell of twice the area, eV": 0.36, "higher_forms_without_the_electronic_search": {"r²SCAN": [{"eV_higher": 0.34, "net_spin_moment_mu_B": 0, "new_bonds_angstrom": {"Ga54–Ga55": 2.41, "Ga54–Ga69": 2.39, "Ga54–Ga72": 2.39}, "broken_bonds_angstrom": {"As45–Ga54": 3.76, "As48–Ga54": 3.73, "Ga54–As62": 3.7, "Ga100–O222": 2.63}}]}}], "to_add_to_HSE06's_formation_energies_eV": {"with As from GaAs that is in equilibrium with the element Ga": -0.93}, "agreement_of_the_functionals": {"formation_energies_of_one_sign": "7 of 7"}, "run_times": ["r²SCAN relaxation in our DFT code, 68 runs (256 to 257 atoms): 99 to 1,625 s each on 16 vCPUs (AMD EPYC, AMD EPYC 9755, Intel Xeon, Intel Xeon 6975P-C).", "search of the defect's forms with the learned potential PET-MAD, 2 runs (256 atoms): 314 to 340 s each on 16 vCPUs (AMD EPYC).", "r²SCAN single point with a search for lower states in our DFT code, 8 runs (256 to 257 atoms): 109 to 353 s each on 32 vCPUs (AMD EPYC, AMD EPYC 9755).", "r²SCAN rough single points on the proposed forms in our DFT code, 8 runs (256 atoms): 120 to 312 s each on 16 vCPUs (AMD EPYC, Intel Xeon, Intel Xeon 6975P-C).", "relaxations with a learned potential, and not DFT, 14 runs (256 atoms): 4 to 24 s each on one shared H100.", "HSE06 relaxation in our DFT code, 2 runs (257 to 514 atoms): 25 to 57 s each on one H200.", "HSE06 single point with a search for lower states in our DFT code (257 atoms): 46 s on one H200.", "HSE06 relaxation in our DFT code, 9 runs (256 atoms): 202 to 974 s each on 32 vCPUs (AMD EPYC).", "HSE06 relaxation in our DFT code, 9 runs (256 to 513 atoms): 35 to 282 s each on one H100.", "HSE06 single point with a search for lower states in our DFT code, 18 runs (256 atoms): 48 to 99 s each on one H100.", "HISS single point with a search for lower states in our DFT code, 7 runs (256 atoms): 64 to 90 s each on one H100.", "HISS single point with a search for lower states in our DFT code (257 atoms): 120 s on one H200.", "TASK single point with a search for lower states in our DFT code, 7 runs (256 atoms): 14 to 22 s each on one H100.", "TASK single point with a search for lower states in our DFT code (257 atoms): 106 s on 32 vCPUs (AMD EPYC).", "r²SCAN relaxation in our DFT code (257 atoms): 13 s on one H100."]}